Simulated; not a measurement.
{"formula": "NiAl4", "space_group": "C2/c", "property": "Bader charges", "method": {"name": "r²SCAN, with Bader's analysis of the density", "program": "our DFT code", "known_error": "In our tests on over 100 crystals, our DFT code's and VASP's mean charges of an element differed by 0.01 e in the median, and by about 0.3 e at most, in perchlorates, where our DFT code's match a calculation with all the electrons."}, "notes": ["Sites are numbered by element in the order of the structure's list, and are given only where an element's atoms differ by 0.05 e or more.", "A Bader charge is not an oxidation state: in a salt it's usually smaller, and in an alloy it also counts how the atoms share the space.", "Our own script averages the atoms' charges, and gives any maximum of the density on a bond between two like atoms of a non-metal or metalloid to those atoms.", "Electrons between the atoms, as in an electride, count as an atom's unless the density has a maximum there."], "structure": {"cell": {"a": 12.273, "b": 11.606, "c": 8.551, "beta": 132.85}, "sites": [["Ni", "4e", 0, 0.2311, 0.25], ["Ni", "8f", 0.2044, 0.4237, 0.1116], ["Al", "4c", 0.25, 0.25, 0], ["Al", "4e", 0, 0.6185, 0.25], ["Al", "8f", 0.018, 0.1835, 0.597], ["Al", "8f", 0.0364, 0.4016, 0.4522], ["Al", "8f", 0.0892, 0.0505, 0.2202], ["Al", "8f", 0.2354, 0.0344, 0.1034], ["Al", "8f", 0.2351, 0.273, 0.3334]], "relaxed_in": "r²SCAN", "starting_structure": "a calculated one from the Alexandria database"}, "values": {"mean_charges_e": {"Ni": -3.71, "Al": 0.93}, "charges_of_unlike_sites_e": {"Ni1": -2.83, "Ni2": -4.16, "Al1": 1.06, "Al2": 1.12, "Al3": 0.05, "Al4": 1.22, "Al5": 0.86, "Al6": 1.26, "Al7": 1.09}, "mean_basin_volumes_Å3": {"Ni": 27.9, "Al": 11.6}}, "ground_state": {"method": "r²SCAN", "program": "our DFT code", "energy_above_hull_meV_per_atom": 94, "magnetic_order": "none"}, "run_times": {"this_property": ["Our DFT code, r²SCAN single point with Bader charges (30 atoms, 192 k-points): 96 s on 16 vCPUs (Intel Xeon)."]}}